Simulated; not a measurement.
{"formula": "RaFeF6", "space_group": "C2/m", "property": "refractive index and optical absorption", "method": {"name": "r²SCAN+U by independent particles, moved to HSE06's gap, without excitons, local fields, phonons or spin–orbit coupling", "program": "dft", "known_error": "We have no test on magnets, and in our tests on 54 other crystals with direct gaps over 1.2 eV, it missed the refractive index measured below the gap by 3% on average."}, "notes": ["HSE06 can hold up moments and open a false gap in a compound that is really a metal, as many with one d electron or a mixed valence are.", "The onsets share the error of HSE06's gap. In our tests on 44 magnetic insulators of 3d metals, HSE06 missed the measured gap, mostly an edge of absorption, by 0.7 eV on average, and was usually too wide.", "Coordinates of k are in the reciprocal axes of the conventional cell.", "The remaining notes are on the crystal's structure and ground state.", "Nearly all the compounds of Ra from which the hull is built are copies of like elements' compounds, so a missing competing phase is likelier than usual.", "In our tests on five chlorides and bromides, the gap in r²SCAN with a U was up to 1.5 eV too narrow. We have tested no fluoride, whose gap may be several eV too narrow.", "r²SCAN+U can choose the wrong magnetic order, or give one to a crystal that really has none.", "With a U, an order of the d orbitals can distort a crystal far more than it really does."], "caution": "Some of these results are doubtful; see the notes after them.", "values": {"refractive_index_at_long_wavelengths": 1.71, "electronic_permittivity": 2.93, "refractive_index_at_589_nm": 1.86, "refractive_index_at_589_nm_by_polarisation": {"at 33° from a": 1.83, "at 46° from c": 1.86, "along b": 1.88}, "birefringence_at_long_wavelengths": 0.065, "birefringence_at_589_nm": 0.052, "abbe_number": null, "onset_of_direct_absorption_at_1_per_μm_eV": 2.19, "onset_above_band_gap_eV": 0.26, "onset_of_direct_absorption_at_10_per_μm_eV": 4.51, "direct_absorption_at_589_nm_per_μm": 0.2, "efficiency_of_an_ideal_solar_cell_0.5_μm_thick_by_direct_absorption_percent": 9.8}, "structure": {"cell": {"a": 6.338, "b": 7.364, "c": 5.201, "beta": 102.37}, "sites": [["Ra", "2a", 0, 0, 0], ["Fe", "2d", 0, 0.5, 0.5], ["F", "4i", 0.2387, 0, 0.5665], ["F", "8j", 0.096, 0.3243, 0.7619]], "relaxed_in": "r²SCAN+U (U = 2.5 eV on Fe)", "starting_structure": "a guess, made by putting other elements into another crystal's structure, with its cell estimated from like compounds, by learned potentials and a fit to DFT's volumes"}, "ground_state": {"method": "r²SCAN+U", "program": "dft", "energy_above_hull_meV_per_atom": 0, "magnetic_order": "ferromagnetic", "kind_of_order_is_decided_in_this_method": false}, "notes_on_the_results": {"notes": ["Every transition is moved up by 1.47 eV, which makes the least direct gap 2.03 eV, as in HSE06. The band gap in HSE06 is 1.93 eV, and without phonons nothing is absorbed between the two.", "The transition across r²SCAN+U's least direct gap, at the zone-boundary point k = (0, 1, 0), is forbidden or nearly so: its Kane energy 2|p|²/m is under 0.01 eV. No transition at that point up to 3.0 eV higher has a mean Kane energy of 1 eV.", "Some polarisation reaches 1 per μm at 2.16 eV, and at 2.27 eV all of them do, a spread of 0.11 eV. The first polarisation lies along b and the last at 15° from a, 90° apart.", "Up to 9 eV, the mean ε₂, smoothed by 0.1 eV, has peaks of 0.93 at 2.4 eV, 1.3 at 4.7 eV, 4.4 at 5.9 eV and 1.4 at 7.7 eV.", "Light of 589 nm lies above the direct gap, so the index there is the real part of a complex one, which we haven't tested and which can change fast with the wavelength. The mean index doesn't rise from 656 nm to 486, where it is 1.79 and 1.52, so it has no Abbe number.", "Sunlight (AM1.5G) offers 16.3 mA/cm² above the band gap of 1.93 eV, of which a film 500 nm thick on a mirror, with no reflection at its front, absorbs 6.6 by direct transitions. With only the radiative loss of a perfect absorber with that gap, a film's efficiency would be 9.8%. That is as uncertain as the absorption near the edge.", "The shift exceeds the gap that it corrects, so the strength of the absorption near the edge is uncertain. Where that absorption is strong, the index is uncertain too, even at long wavelengths. In a magnet one shift for all transitions is crude, and those within an ion's own shell, which colour many such crystals, are missing.", "The remaining notes are on the crystal's structure and ground state.", "The crystal's relaxation began in space group R-3m with 8 atoms in the primitive cell, and didn't keep that symmetry.", "The magnetic order is undecided, since the lowest states are too close to rank with confidence."]}, "run_times": {"this_property": ["HSE06 single point with band energies (8 atoms, 75 k-points, bands at 5 k-points, spin-polarised): 40 s on 16 vCPUs (Intel Xeon).", "r²SCAN+U single point with independent-particle optics, 2 runs (8 atoms, 360 k-points, spin-polarised): 30 s (1 k-point for the optics, 22 empty bands) and 1.9 min (36 empty bands, k·p interpolation between the k-points) on 16 vCPUs.", "Together these used 49 vCPU-minutes."]}}